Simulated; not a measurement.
{"step": "Rh(CH2CHCH2)(CO)2* + O* → Rh(CO)2* + CH2CHCH2O*", "covered_by": "O*, 8 in the cell, or 7.9 a nm²", "face": "Rh(111)", "about": "Part of a network of reactions for the thermal atomic layer deposition of Rh on itself. The slab was cut from the crystal at rev-vdW-DF2's lattice (a = 3.811 Å), and is 6.6 Å thick, with its lowest 50% of atoms held. In rev-vdW-DF2's tests of this slab with Cl, CO and an adatom, a finer k-mesh than the energies' moved an energy of adsorption by up to 0.01 eV (0.6%), a wider cell (where the site was the same) by 0.04 eV (2.1%), and more held layers by 0.06 eV (3.0%), where the percentages are of those energies' mean size. The clean slab has no moment in rev-vdW-DF2, but r²SCAN+rVV10 has a magnetic state that is 3 meV an atom lower, which isn't used.", "method": "Plane-wave PAW DFT in our DFT code. rev-vdW-DF2 made the structures and vibrations, from starts that learned potentials proposed, and r²SCAN+rVV10, optB88-vdW and RPBE are single points on those structures. optB88-vdW is close kin to rev-vdW-DF2, so their agreement shows little. RPBE has no dispersion, so it binds large fragments too weakly, to the slab and to each other. A star marks what is adsorbed. Energies are electronic, with no zero-point energy unless they say so. PET-MAD ran with D3 dispersion. The slab is Rh64, with its lowest 32 atoms held, in a cell of 1.01 nm² by 25 Å, with a dipole correction. Its k-mesh is 2×2 shifted for structures and 3×3 shifted for energies, which are extrapolated from a Gaussian smearing of 0.2 eV. Each energy had a search for lower electronic states. rev-vdW-DF2's also tested for a magnet, and the other methods have spin only where it found one. In a bond or a structure the slab's atoms are marked (s) and the layer's (l), and z is from the slab's highest atom under the layer alone. Atoms count as bonded within 1.22 times the sum of their covalent radii plus 0.1 Å, and hollows of different stacking aren't told apart. Wavenumbers are with the slab held still, so by the reduced mass the stretch of a bond to one of its atoms is too low, by up to about half where that atom is much the lighter. The layer is held still too, so the stretch of a heavy atom's bond to one of its light atoms can be several times too low. The layer's copies are spectators, and whatever the equation names is added to them. Every structure has that same count, which stay whole on the slab but are arranged anew, and its energy is taken against the layer alone, as its own search arranged it, which needn't be the lowest way. What is added can squeeze the spectators into the rest of a small cell, which can cost more than on a wide face at this coverage. Only a metal atom that is added, bare or in a complex, may bond to spectators, and not if one of its ligands is their like. Any other bond to one counts as another species, and so as another step. Whether such a layer would form, or last at a process's temperature, isn't tested here. Each reactant and product is at its lowest found, in a cell of its own with the whole layer. But Rh(CH2CHCH2)(CO)2* was sought by landing the free molecule, so a lower form may lie behind a barrier. A path may pass through such a form, and the values still count from the given one.", "the_layer_alone_in_rev-vdW-DF2": {"copies_by_their_bonds": {"O to 3 Rh": 8}}, "search": "The learned potential PET-MAD began 64 scans, tried tops in 96 further arrangements of the spectators, and refined the lowest. DFT tried 2 of its lowest paths, and a lower one may exist. Moves between sites, of the spectators too, are taken to be faster than the step.", "known_errors": ["Against 15 barriers of small molecules on Ru, Rh, Ir and NiAl, derived from measurements (three are those of functionals that match molecular beams, one of them RPBE), the mean absolute error was 0.41 eV (46% of the mean size) in rev-vdW-DF2, 0.50 (55%) in r²SCAN+rVV10, 0.35 (39%) in optB88-vdW and 0.16 (18%) in RPBE. On average rev-vdW-DF2 put the 7 from the gas 0.56 eV (77%) too low, the 5 splittings on the surface 0.29 eV (31%) too low and the 3 recombinations 0.28 eV (22%) too high. In rev-vdW-DF2, 29 differences between them of over 0.2 eV (0.87 on average) were 58% off, and 86% had the right sign. So rev-vdW-DF2 missed our pass mark (0.2 eV and 25%, with differences under 50% off and 85% right in sign). RPBE met it. Trends between faces are barely tested. No measured case had a halogen, a precursor or a large ligand, or was on Mo or a silicide.", "In all 26 whole reactions that were checked against tabulated enthalpies (of metal halides, carbonyls and RuO₄), all four methods put the way from the gaseous precursor to the film too far uphill, by a mean 1.6 to 1.9 eV a molecule (47% to 57% of the mean size). Their spread doesn't show this error, and how it's shared among the steps is unknown.", "That check is of clean faces. Among spectators only two values were checked, water's binding among O on Ru and CO's barrier to burning among O on Rh (with 0.44 of a layer, against the measured 0.5), and the mean absolute error was 0.18 eV (20% of the mean size) in rev-vdW-DF2, 0.33 (37%) in r²SCAN+rVV10, 0.18 (21%) in optB88-vdW and 0.27 (30%) in RPBE. These are too few for a pass.", "A lower arrangement may exist. A fragment that is no step's reactant has seldom had such a start.", "Of 161 random states and tops on covered faces, a search twice as long from another seed found one lower by over 0.1 eV for 29 (18%), by 1.12 eV at most, and only a higher one for 25. It found one for 1 of the 2 that had none.", "In 14 random cases with no spin in the narrower cells, VASP's r²SCAN+rVV10 gave the saddles' heights over their two ends within 0.008 eV of this program's on average (1.0% of their mean size), and 0.04 eV at worst."], "outcome": "The top is a saddle that was converged on DFT's forces, with a negative curvature along its mode. DFT relaxations from its two sides gave the structures before and after it. Those could stop at 0.05 eV/Å, so either may be a shelf and no true minimum. It's the highest point of a path of several stages, not all of which DFT followed.", "top_above_the_reactants_eV": {"covered": {"r²SCAN+rVV10": 2.66, "optB88-vdW": 2.13, "RPBE": 1.98}, "clean": {"rev-vdW-DF2": 1.66, "r²SCAN+rVV10": 1.74, "optB88-vdW": 1.61, "RPBE": 1.81}}, "rates": {"about": "By transition-state theory, at kT/h over the highest in free energy of the top and the two sides, with no tunnelling, diffusion or count of equivalent paths. Where two fragments meet, a constant is per site, and is to be multiplied by both coverages. The adsorbate's atoms vibrate harmonically on a rigid slab, with imaginary modes and those under 50 cm⁻¹ raised to that, which understates the entropy of what is loosely bound. They leave out the layer's own vibrations and the entropy of its arrangements. The products apart have no energy here, so no rise to them is counted.", "°C": [200, 300, 400], "forward": {"rev-vdW-DF2_zero_point_change_to_the_top_eV": -0.03, "rev-vdW-DF2_prefactor_over_the_top_at_300_°C_per_s": "1.6e+14", "log10_rate_constant_per_s": {"rev-vdW-DF2": [-9.9, -5.7, -2.6], "r²SCAN+rVV10": [-13.8, -8.9, -5.4], "optB88-vdW": [-8.2, -4.2, -1.4], "RPBE": [-6.6, -2.9, -0.3], "range": [7.2, 6.0, 5.1], "range_without_RPBE": [5.6, 4.7, 4.0]}}}, "in_rev-vdW-DF2": {"apart": {"Rh(CH2CHCH2)(CO)2*": "Rh to 3 Rh; C to 1 Rh (×2)", "O*": "O to 3 Rh"}, "along_the_path": {"before": {"eV_against_the_top_on_the_structures_mesh": -0.61, "parting_Rh1–C7_Å": 2.2, "forming_C2–O14_Å": 3.24, "bonded": "Rh to 3 Rh; O to 2 Rh"}, "top": {"eV_against_the_top_on_the_structures_mesh": 0.0, "parting_Rh1–C7_Å": 2.33, "forming_C2–O14_Å": 1.94, "bonded": "Rh to 3 Rh; O to 2 Rh"}, "after": {"eV_against_the_top_on_the_structures_mesh": -1.22, "parting_Rh1–C7_Å": 2.24, "forming_C2–O14_Å": 1.45, "bonded": "Rh to 3 Rh; C to 1 Rh; O to 1 Rh"}}, "at_the_top": {"bonds_to_the_slab_Å": {"Rh1–Rh(s)": [2.7, 2.85, 2.94], "O14–Rh(s)": [2.08, 2.17]}, "own_bonds_Å": {"C2–C5": 1.41, "Rh1–C7": 2.33, "C5–C7": 1.4, "Rh1–C10": 1.88, "C10–O11": 1.15, "Rh1–C12": 1.89, "C12–O13": 1.15, "Rh1–O14": 2.1}, "bader_charge_e": 0.09, "bader_charges_e": {"Rh1": 0.62, "C2": 0.1, "C5": -0.0, "C7": -0.09, "C10": 1.04, "O11": -1.09, "C12": 1.04, "O13": -1.08, "O14": -0.79}, "work_function_eV": {"the_layer_alone": 6.42, "with_it": 5.02}, "wavenumbers_cm-1": "403i 46 48 60 65 78 93 110 124 139 157 221 274 302 351 360 386 415 427 466 474 493 513 714 794 925 941 947 1000 1024 1211 1229 1375 1446 1491 2006 2050 3016 3050 3058 3118 3149", "to_the_nearest_spectators_Å": ["H8–O(l) 2.46", "C10–O(l) 2.63", "H3–O(l) 2.65"]}}, "doubts": ["Some of these results are doubtful; see the notes after them."], "notes_on_the_results": {"doubts": ["Past the top the new bond has formed, but the products are still joined. DFT didn't follow the rest of the way, so the barrier may be too low.", "On the clean face, the new bond has already formed in the minimum before the top. DFT didn't follow the way there, so the barrier may be too low."]}, "run_times": ["a search for a fragment's layers with the learned potential PET-MAD (84 atoms): 712 s on 16 vCPUs (AMD EPYC).", "anneals by molecular dynamics, and relaxations with a learned potential, and not DFT (72 atoms): 113 s on one shared H100.", "relaxations with a learned potential, and not DFT (72 atoms): 1 s on one shared H100.", "rev-vdW-DF2 relaxation of a slab in our DFT code, 5 runs (72 atoms): 29 to 54 s each on 16 vCPUs (AMD EPYC).", "rev-vdW-DF2 single point on a slab in our DFT code, with a search for lower electronic states, 4 runs (72 to 86 atoms): 44 to 364 s each on 16 vCPUs (AMD EPYC, Intel Xeon).", "a search for a fragment's poses with the learned potential PET-MAD (77 atoms): 1,433 s on 16 vCPUs (AMD EPYC).", "a search for a step's saddles with the learned potential PET-MAD, 2 runs (78 to 86 atoms): 2,056 to 5,922 s each on 16 vCPUs (AMD EPYC, Intel Xeon).", "a search for a fragment's poses among spectators with the learned potential PET-MAD (85 atoms): 994 s on 16 vCPUs (AMD EPYC).", "rev-vdW-DF2 search for a saddle and its ends in our DFT code, with the learned potential PET-MAD choosing the steps (86 atoms): 10,471 s on 16 vCPUs (Intel Xeon).", "r²SCAN+rVV10 single point on a slab in our DFT code, with a search for lower electronic states, 2 runs (72 to 86 atoms): 416 to 417 s each on 16 vCPUs (Intel Xeon).", "optB88-vdW single point on a slab in our DFT code, with a search for lower electronic states, 2 runs (72 to 86 atoms): 57 to 185 s each on 16 vCPUs (Intel Xeon).", "RPBE single point on a slab in our DFT code, with a search for lower electronic states, 2 runs (72 to 86 atoms): 35 to 52 s each on 16 vCPUs (AMD EPYC).", "rev-vdW-DF2 force constants of an adsorbate by finite differences in our DFT code, 3 runs (86 atoms): 472 to 994 s each on 16 vCPUs (AMD EPYC, Intel Xeon)."]}